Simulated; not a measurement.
{"formula": "Cr9CoB6", "space_group": "I4/m", "property": "relaxed structure and formation energy", "method": {"name": "r²SCAN", "program": "dft", "known_error": "On magnetic metals in our tests, it missed measured formation enthalpies by 0.08 eV per atom and volumes by 2% on average. Its competing phases and elements may have used any of our builds. Put on one zero, their energies agreed within 0.13 meV per atom in nine of ten, but about one magnetic run in fifty ended in another state."}, "notes": ["A learned potential took the relaxation's first steps, and DFT finished it. No distortion of lower symmetry was looked for, except any that an order of spins or orbitals brings, so the crystal may be unstable against one.", "The hull is built from a list of measured and predicted phases of these elements, in the same method. Most of those were relaxed by a learned potential and then loosely by DFT, which in a few left the potential's cell as it was.", "In our tests the cohesive energies of 22 transition metals missed by 0.4 eV per atom on average, and a compound carries its elements' errors in proportion.", "The states at the Fermi level are averaged over about 0.1 eV.", "A label such as Cr1 counts that element's sites, in the structure's order.", "Our list of phases has no other structure of this formula, so none was compared.", "r²SCAN puts the magnetic metals Cr, Fe and Co too low in energy beside many of their compounds, so one that has been made can seem unstable, most of all where that element is among its competing phases. In our tests, the formation energies of CoSb, Co₂P, Zr₂Co, HfCo₂, FeGe, FeSi and Cr₃Si lay about 0.1 to 0.2 eV per atom above measured ones, but those of Pt's alloys with Cr or Fe (CrPt₃, FePt, FePt₃ and Fe₃Pt) lay about as far below.", "r²SCAN can give a metal moments that are too large, or that the real one lacks, and can choose the wrong order."], "structure": {"cell": {"a": 5.395, "c": 10.052}, "sites": [["Cr", "2a", 0, 0, 0], ["Cr", "16i", 0.1708, 0.3254, 0.1469], ["Co", "2b", 0, 0, 0.5], ["B", "4e", 0, 0, 0.2471], ["B", "8h", 0.1205, 0.6151, 0]], "relaxed_in": "r²SCAN", "before_relaxation": {"source": "a calculated one, made by putting other elements into a structure from the Materials Project or the Crystallography Open Database and relaxing it with the learned potential PET-OMat", "space_group": "I4/m", "cell": {"a": 5.382, "c": 10.033}, "sites": [["Cr", "2a", 0, 0, 0], ["Cr", "16i", 0.1714, 0.3269, 0.1481], ["Co", "2b", 0, 0, 0.5], ["B", "4e", 0, 0, 0.2468], ["B", "8h", 0.1222, 0.615, 0]]}}, "values": {"formation_energy_eV_per_atom": -0.273, "energy_above_hull_meV_per_atom": 44, "cohesive_energy_eV_per_atom": 4.85, "band_gap_eV": 0.0, "states_at_fermi_level_per_eV_per_atom": 0.54, "unenhanced_sommerfeld_coefficient_mJ_per_K2_per_mol_of_atoms": 1.27, "density_g_per_cm3": 6.72, "volume_Å3_per_atom": 9.14, "magnetic_order": "antiferromagnetic", "kind_of_order_is_decided_in_this_method": true, "net_moment_μB_per_formula_unit": 0.0, "dimensions_of_bonding": 3, "is_polar": false, "nearest_neighbours_Å": {"B–B": 1.8, "Co–B": 2.14, "Cr–B": 2.17}, "neighbours": {"Cr1": "6 B (4 at 2.18 and 2 at 2.48 Å) and 8 Cr at 2.47 Å [CrB₆ octahedron, uneven bonds]", "Cr2": "5 B at 2.17 to 2.28 Å, 10 Cr at 2.39 to 2.95 Å and 1 Co at 2.49 Å", "Co": "6 B (4 at 2.14 and 2 at 2.54 Å) and 8 Cr at 2.49 Å [CoB₆ octahedron, uneven bonds]", "B1": "9 Cr (4 at 2.22, 4 at 2.28 and 1 at 2.48 Å) and 1 Co at 2.54 Å", "B2": "1 B at 1.80 Å, 1 Co at 2.14 Å and 7 Cr (2 at 2.17 and 5 at 2.18 Å)"}, "lowest_mixture_of_other_formulas": [{"formula": "CrB", "space_group": "I4_1/amd", "share_of_atoms": 0.75, "formation_energy_eV_per_atom": -0.424, "structure_is_from": "the Materials Project"}, {"formula": "Cr", "share_of_atoms": 0.188}, {"formula": "Co", "share_of_atoms": 0.062}], "energy_above_that_mixture_meV_per_atom": 44}, "notes_on_the_results": {"notes": ["The formation energy is relative to antiferromagnetic bcc Cr, ferromagnetic fcc Co (lower in r²SCAN than its usual form) and α-rhombohedral B."]}, "run_times": {"relaxation_and_ground_state": ["The learned potential PET-OMat, first guess at the structure, which DFT may not use (16 atoms): 12 s on 4 vCPUs (Intel Xeon).", "r²SCAN single point, 2 runs (16 atoms, spin-polarised): 22 s (75 k-points) and 43 s (600 k-points) on 4 vCPUs.", "r²SCAN relaxation (16 atoms, 245 k-points, spin-polarised, 6 steps): 13 s on 16 vCPUs (AMD EPYC).", "r²SCAN single point (16 atoms, 432 k-points, light settings): 18 s on 4 vCPUs (AMD EPYC).", "r²SCAN single point, 84 runs (spin-polarised): from 9 s (16 atoms, 245 k-points, light settings) to 3.0 min (16 atoms, 432 k-points, light settings) on 16 vCPUs (AMD EPYC), summing to 2.0 h.", "r²SCAN single point (16 atoms, 245 k-points, spin-polarised, light settings): 26 s on 16 vCPUs (AMD EPYC).", "r²SCAN single point (16 atoms, 75 k-points, spin-polarised): 41 s on 4 vCPUs (AMD EPYC).", "r²SCAN relaxation, 4 runs (spin-polarised): from 20 s (16 atoms, 245 k-points, 6 steps) to 41 s (32 atoms, 128 k-points, 10 steps) on 16 vCPUs (AMD EPYC), summing to 1.9 min.", "r²SCAN single point with band energies (32 atoms, 300 k-points, bands at 128 k-points, spin-polarised): 65 s on 16 vCPUs (AMD EPYC).", "Together these used 33 vCPU-hours."]}}